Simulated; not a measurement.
{"formula": "Y5Rh2", "space_group": "C2/c", "property": "magnetic ground state among collinear orders", "method": {"name": "r²SCAN", "program": "dft", "known_error": "On metals with no moment on V to Ni or in an f shell in our tests, it told rightly whether a magnet has a net moment or is an antiferromagnet in 4 of 7, gave moments to 7 of 18 that have no magnetic order, and made weak magnets' moments several times too large. Its competing phases and elements may have used any of our builds. Put on one zero, their energies agreed within 0.13 meV per atom in nine of ten, but about one magnetic run in fifty ended in another state."}, "notes": ["The polarisation is averaged over about 0.1 eV.", "This is the lowest state found from 11 collinear starts."], "caution": "Some of these results are doubtful; see the notes after them.", "values": {"magnetic_order": "ferromagnetic", "kind_of_order_is_decided_in_this_method": false, "net_moment_μB_per_formula_unit": 0.29, "magnetisation_T": 0.018, "spin_polarisation_at_fermi_level_percent": 4}, "structure": {"cell": {"a": 16.158, "b": 6.462, "c": 7.15, "beta": 96.92}, "sites": [["Y", "4e", 0, 0.0724, 0.25], ["Y", "8f", 0.0943, 0.3896, 0.9147], ["Y", "8f", 0.2173, 0.0666, 0.3162], ["Rh", "8f", 0.1109, 0.2114, 0.5737]], "relaxed_in": "r²SCAN", "starting_structure": "a calculated one from the Open Quantum Materials Database"}, "ground_state": {"method": "r²SCAN", "program": "dft", "energy_above_hull_meV_per_atom": 0}, "notes_on_the_results": {"notes": ["Its moments are too faint for the states to be ranked, so the kind of order isn't decided.", "The moment lies between the atoms. DFT often gives a metal weak moments that the real one lacks, so this one's may not be real."]}}